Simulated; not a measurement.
{"formula": "Ti4GeSi7", "space_group": "P-1", "property": "pair of antisites", "of": {"defect": "Ge and Si on each other's sites", "charge": 0}, "method": {"name": "r²SCAN supercell, relaxed in a fixed cell", "program": "dft", "known_error": "It wasn't checked against measurement; in seven tests a larger cell changed it by up to 0.34 eV, and may change it by more where the two atoms aren't neighbours or leave their sites."}, "notes": ["Two nearby atoms of unlike elements, from among Ge, Si and Ti, were exchanged in a supercell of 96 atoms that repeats every 11.2 Å, and all atoms were relaxed in the fixed cell.", "An element's sites are numbered in the order in which the structure lists them."], "structure": {"cell": {"a": 7.152, "b": 7.91, "c": 7.931, "alpha": 89.77, "beta": 63.2, "gamma": 63.12}, "sites": [["Ti", "2i", 0.0044, 0.2903, 0.4467], ["Ti", "2i", 0.2472, 0.7085, 0.0511], ["Ti", "2i", 0.2579, 0.29, 0.9482], ["Ti", "2i", 0.4922, 0.7085, 0.553], ["Ge", "2i", 0.0746, 0.3806, 0.7202], ["Si", "2i", 0.062, 0.9993, 0.6249], ["Si", "2i", 0.175, 0.6223, 0.7817], ["Si", "2i", 0.1875, -0.0003, 0.8752], ["Si", "2i", 0.3129, 0.9994, 0.1247], ["Si", "2i", 0.3279, 0.3776, 0.2205], ["Si", "2i", 0.4295, 0.6127, 0.2782], ["Si", "2i", 0.4366, 0.0002, 0.3748]], "relaxed_in": "r²SCAN", "starting_structure": "an ordered model of a disordered alloy, made by putting other elements into a structure from the Materials Project or the Crystallography Open Database and relaxing it with the learned potential PET-OMat"}, "values": {"energy_to_exchange_two_nearby_atoms_eV": -0.01}, "ground_state": {"method": "r²SCAN", "program": "dft", "energy_above_hull_meV_per_atom": 21, "magnetic_order": "none"}, "notes_on_the_results": {"notes": ["The cheapest pair is Ge–Si6 (3.58 Å), whose exchange takes −0.01 eV. Since that is below zero, the crystal is lower with some atoms exchanged than in this order.", "The mean distance to the atoms that were nearest to each site goes from 2.55 to 2.52 Å with Si on Ge's site (4 Ti and 2 Si, which end at 2.38 to 2.60 Å) and from 2.53 to 2.55 Å with Ge on Si6's site (4 Ti and 2 Si, which end at 2.44 to 2.61 Å).", "A learned potential (PET-OMat) gave DFT its first guesses, and found no other low minimum by pushing the atoms around this pair, leaving aside any in which it goes back. Also relaxed: Ge–Si2 (2.44 Å), 0.01 eV higher; Ge–Si5 (2.44 Å), 0.01 eV higher; Ge–Si7 (3.16 Å), 0.04 eV higher; Ge–Si7 (3.14 Å), 0.04 eV higher; Ge–Si3 (3.15 Å), 0.05 eV higher; Ge–Si4 (4.23 Å), 0.05 eV higher; Ge–Si1 (3.16 Å), 0.05 eV higher; Ge–Si4 (4.74 Å), 0.05 eV higher; Ge–Si4 (4.76 Å), 0.05 eV higher. Further pairs were relaxed only with that potential, which puts Si2–Ti2 (2.57 Å), Si2–Ti3 (2.60 Å), Si5–Ti4 (2.57 Å) and 48 more higher, though it can misrank them."]}, "run_times": {"this_property": ["The learned potential PET-OMat, relaxations of a supercell with an antisite pair (96 atoms, 61 defect positions): 92 s on 16 vCPUs (Intel Xeon).", "r²SCAN relaxation in a fixed cell, 11 runs (96 atoms, 12 k-points, 4 steps): 56 to 90 s each on 16 vCPUs (AMD EPYC), summing to 13 min.", "r²SCAN single point, 32 runs: from 8 s (24 atoms, 48 k-points) to 6.7 min (96 atoms, 100 k-points) on 16 vCPUs (AMD EPYC), summing to 89 min.", "Together these used 28 vCPU-hours.", "Its runs, timed or not, include those on the perfect crystal."]}}